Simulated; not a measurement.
{"what": "The least recoil energy that knocks SiF₂ off a surface, as in sputtering and in the ion step of plasma atomic layer etching", "surface": "bare α-quartz SiO₂(0001), closed by siloxane bridges, then modified (added HF: 7 in the cell, or 4.9 per nm²)", "kick": "It's given to the group SiF₂, led by its Si, along the outward normal. All its atoms get the same velocity, whereas a real collision usually hits one. Of a recoil of the Si alone, only 43% would be the motion of the group as a whole, so its threshold could be quite different.", "series": "Other records change the material, its ending, the modifier, its coverage, the kicked atoms or the angle.", "method": "Born–Oppenheimer molecular dynamics in plane-wave PAW DFT, with r²SCAN in VASP, a cutoff of 400 eV and no dipole correction. It has Γ alone, Gaussian smearing of 0.08 eV, whose free energy it follows, and the PAW files F, H, O and Si.", "search": "The kicked atoms are given one common velocity, and the rest start still, at 0 K. Velocity Verlet moves them on VASP's forces, with no thermostat and a time step that keeps each move under about 0.1 Å. As bonds stretch, the electrons are solved again from spin-polarised starts, and a lower state is taken. A trial near the threshold then goes back to about where that state became the lower. The energy that it still gains is added to the outward motion of the kicked atoms and their ligands. A trial ends once the leading atom has turned back, or has come clear, with whatever it carries, by 2.5 Å more than the covalent radii's sum and at least 4 Å, or by 0.8 Å less once it's over the whole slab and pulled by under 0.2 eV/Å. One that does neither in 1.6 ps or 700 steps, or that nears the slab's next image, counts as not leaving. One that is clear counts as leaving if it has energy to spare. That is its kinetic energy along the normal, less the binding that remains and the numerical drift of the total energy, of which a hot molecule, or one with atoms that weren't kicked, is charged only its rise's share. The binding comes from the slab and the fragment calculated apart, each neutral and as it stands. Kicks are tried until one that takes it off and one that doesn't lie within 6%. That assumes that a stronger kick never does less, which can fail where the atom runs into others or can take them with it. Where that seemed likely, a weaker kick was tried too.", "limits": "This is one site and one direction, and counts only the first flight. What leaves is taken to be neutral, and the electrons stay in their lowest state that was found. Their total spin is free to change, which a real flight may be too quick for, and would then cost more. There are no vibrations, which would spread the threshold, and no spin–orbit coupling, which would lower it for a heavy open-shell atom. It isn't the ion energy at which sputtering begins, since an ion passes on only part of its energy, and that has to be turned outwards.", "check_against_measurements": "Three thresholds in r²SCAN were checked against electron-beam damage. A threshold's largest part is the energy to free an atom, which was checked by 24 elements' cohesive energies, without zero-point or spin–orbit terms. In r²SCAN those are a mean of 0.36 eV (6%) off, and the differences between elements 0.51 eV (25%), of which 94% have the right sign. The three thresholds meet the marks that were set beforehand, and those differences miss theirs, of 20%. Neither check has a surface of this sort, so it's unchecked.", "slab": "F₇H₂₁O₇₇Si₃₅, over 144 Å². The slab was cut from the bulk crystal, with five planes of Si. Its lowest layers are held at the bulk's places, and their cut bonds are capped with OH. Its top was annealed with the learned potential PET-MAD-S 1.6, and r²SCAN+rVV10 then chose among several forms. Of the surface before its modification: Its highest filled level lies at its back. The modified layer is the lowest, in r²SCAN+rVV10 in our DFT code, of those that learned potentials proposed after 31,506 trial structures. A plasma leaves a layer that is less ordered, and often thicker. Its lattice is r²SCAN+rVV10's, from our DFT code. Its free atoms were relaxed in r²SCAN in VASP, to a largest force of 0.04 eV/Å.", "threshold_in_r²SCAN": {"eV": 17.3, "between_eV": [16.84, 17.77], "found": "as the middle of those two kicks, to within 2.7%", "the_Si_leaves_just_above_it_as": "SiF₂O"}, "the_kicked_atoms": {"about": "In r²SCAN, before the kick. Bonds are judged by distance, up to 1.25 times the covalent radii's sum, but none is counted between a compound's cations, and only one for an H on a non-metal. Bader's charges scatter by about 0.1 e between like atoms.", "kicked_mass_Da": 66.1, "depth_of_the_Si_under_the_highest_atom_Å": 1.34, "bonds_to_the_rest_Å": {"Si–O": [1.6, 1.61]}, "bonds_within_the_group_Å": {"Si–F": [1.57, 1.58]}, "Bader_charges_e": {"the_kicked_Si": 3.26, "the_whole_group": 1.59, "mean_of_the_atoms_that_hold_it": {"O": -1.61}}, "the_slab's_gap_on_these_k_points_eV": 6.51}, "frozen_removal_energy": {"about": "The energy to take the kicked atoms far away with every atom frozen, theirs and the slab's, as single points on the r²SCAN structure. The slab and the free atoms are each neutral, and each the lowest that a few starting spins led to. The other methods start from r²SCAN's electronic states, and only rVV10 has long-range dispersion. Nothing relaxes, so it's more than a desorption energy.", "eV": {"r²SCAN": 10.5, "r²SCAN+rVV10": 10.75, "PBEsol": 10.41, "RPBE": 9.2, "HSE06": 10.22}, "the_methods": "agree that it costs energy", "spread_eV": 1.55, "spread_%_of_r²SCAN's": 14.8, "moments_in_r²SCAN_μB": {"free SiF₂": 0, "the slab that is left": 2.0}}, "trials_in_r²SCAN": [{"kick_eV": 15.0, "outcome": "the Si turned back", "after_fs": 75, "steps_calculated": 51, "highest_rise_of_the_group's_centre_Å": 1.93, "drift_of_the_total_energy_%_of_the_kick": 1.4}, {"kick_eV": 16.84, "outcome": "the Si turned back", "after_fs": 121, "steps_calculated": 83, "highest_rise_of_the_group's_centre_Å": 2.25, "drift_of_the_total_energy_%_of_the_kick": 2.0}, {"kick_eV": 17.77, "outcome": "SiF₂O leaves", "after_fs": 364, "steps_calculated": 248, "highest_rise_of_the_group's_centre_Å": 4.94, "binding_that_remains_eV": 0.02, "spare_eV": 0.22, "drift_of_the_total_energy_%_of_the_kick": 5.7}, {"kick_eV": 18.75, "outcome": "SiF₂O leaves", "after_fs": 217, "steps_calculated": 148, "highest_rise_of_the_group's_centre_Å": 4.63, "binding_that_remains_eV": 0.05, "spare_eV": 0.84, "drift_of_the_total_energy_%_of_the_kick": 3.5}], "the_slowest_flight_that_left": {"about": "In r²SCAN, after the kick of 17.77 eV. The rise, the kinetic energy and the pull are along the normal, for the centre of mass of the kicked atoms with any ligands that hung on them, less any that have broken away. Their moment is that within the PAW spheres, which hold only part of it.", "columns": ["fs", "rise_Å", "kinetic_energy_eV", "the_cell's_potential_energy_eV", "pull_back_eV_per_Å", "moment_μB"], "rows": [[7.51, 0.53, 15.09, 2.35, 8.3, 0.0], [16.42, 1.07, 10.15, 5.7, 9.54, 0.0], [25.98, 1.52, 5.81, 8.49, 9.48, 0.0], [42.45, 2.03, 1.6, 11.21, 5.25, 0.0], [78.45, 2.51, 0.32, 13.87, -0.55, 0.0], [153.45, 3.0, 0.16, 11.81, -1.11, 0.0], [214.95, 3.51, 0.2, 13.65, -0.17, 0.0], [267.45, 4.0, 0.34, 13.22, 0.46, 0.0], [325.45, 4.51, 0.38, 11.89, -1.25, 0.0]], "hardest_pull_eV_per_Å": 9.56, "at_a_rise_of_Å": 1.14, "as_SiF₂O_comes_clear": {"angle_from_the_normal_deg": 34, "kinetic_energy_of_its_sideways_motion_eV": 0.22, "kinetic_energy_of_its_rotation_and_vibration_eV": 0.94, "kinetic_energy_of_the_slab_eV": 5.3, "largest_move_of_an_atom_of_the_slab_Å": 1.77}}, "tests_of_the_method": {"The frozen removal energy in r²SCAN on a shifted 2×2 mesh": {"eV": 10.51, "difference_eV": 0.01, "difference_%": 0.1}, "The frozen removal energy in r²SCAN with harder or semicore PAW files at 600 eV": {"eV": 10.48, "difference_eV": -0.02, "difference_%": -0.2}}, "structure": {"about": "In Å, with atoms counted from 0.", "cell": [[12.878, 0.0, 0.0], [-6.439, 11.153, 0.0], [0.0, 0.0, 23.6]], "symbols": ["Si", "Si", "Si", "Si", "Si", "Si", "Si", "O", "O", "O", "O", "O", "O", "O", "O", "O", "O", "O", "O", "O", "O", "Si", "Si", "Si", "Si", "Si", "Si", "Si", "O", "O", "O", "O", "O", "O", "O", "O", "O", "O", "O", "O", "O", "O", "H", "H", "H", "H", "H", "H", "H", "H", "H", "H", "H", "H", "H", "H", "O", "O", "Si", "O", "O", "Si", "O", "O", "Si", "O", "O", "O", "Si", "O", "O", "Si", "O", "O", "Si", "O", "O", "O", "Si", "O", "O", "Si", "O", "O", "Si", "O", "O", "O", "Si", "O", "O", "Si", "O", "O", "Si", "O", "O", "O", "Si", "O", "O", "Si", "O", "O", "Si", "O", "O", "O", "Si", "O", "O", "Si", "O", "O", "Si", "O", "O", "O", "Si", "O", "O", "Si", "O", "O", "Si", "O", "F", "H", "H", "H", "H", "H", "F", "F", "H", "H", "F", "F", "F", "F"], "positions": [[-0.493, 2.562, 3.098], [-1.413, 7.342, 3.098], [4.106, 0.968, 3.098], [3.186, 5.748, 3.098], [2.267, 10.528, 3.098], [7.786, 4.155, 3.098], [6.866, 8.935, 3.098], [0.478, 3.7, 3.697], [-0.442, 8.48, 3.697], [5.077, 2.107, 3.697], [4.157, 6.887, 3.697], [9.677, 0.514, 3.697], [8.757, 5.293, 3.697], [-5.042, 10.073, 3.697], [-2.709, 11.097, 4.291], [2.81, 4.724, 4.291], [1.891, 9.504, 4.291], [7.41, 3.131, 4.291], [6.49, 7.911, 4.291], [-0.869, 1.538, 4.291], [-1.789, 6.317, 4.291], [-3.974, 10.299, 4.89], [1.545, 3.926, 4.89], [0.625, 8.706, 4.89], [6.144, 2.333, 4.89], [5.224, 7.113, 4.89], [10.744, 0.739, 4.89], [-3.054, 5.519, 4.89], [0.299, 1.628, 2.0], [-0.621, 6.408, 2.0], [4.898, 0.035, 2.0], [3.978, 4.815, 2.0], [3.058, 9.595, 2.0], [8.578, 3.222, 2.0], [7.658, 8.001, 2.0], [-1.658, 3.46, 2.441], [-2.578, 8.24, 2.441], [2.942, 1.867, 2.441], [2.022, 6.647, 2.441], [7.541, 0.274, 2.441], [6.621, 5.054, 2.441], [5.701, 9.833, 2.441], [0.004, 0.703, 2.009], [-0.916, 5.483, 2.009], [-1.836, 10.263, 2.009], [3.683, 3.89, 2.009], [2.764, 8.669, 2.009], [8.283, 2.296, 2.009], [7.363, 7.076, 2.009], [10.314, 3.192, 2.192], [-3.484, 7.972, 2.192], [2.035, 1.599, 2.192], [1.115, 6.379, 2.192], [6.634, 0.006, 2.192], [5.714, 4.786, 2.192], [4.794, 9.565, 2.192], [2.018, 2.515, 5.504], [-4.674, 11.136, 6.081], [1.727, 1.468, 6.701], [0.287, 1.714, 7.379], [2.851, 1.654, 7.843], [-0.427, 2.592, 8.534], [0.606, 3.672, 9.14], [3.693, 0.054, 9.782], [2.437, -0.831, 10.314], [1.55, -0.002, 11.404], [1.104, 7.292, 5.495], [-5.586, 15.921, 6.087], [0.802, 6.259, 6.7], [-0.652, 6.515, 7.348], [1.907, 6.46, 7.861], [-1.395, 7.371, 8.501], [-0.427, 8.515, 9.085], [2.819, 4.887, 9.791], [1.625, 3.969, 10.352], [2.294, 2.622, 10.985], [6.625, 0.936, 5.535], [-0.033, 9.554, 6.098], [6.357, -0.119, 6.734], [4.895, 0.079, 7.387], [7.475, 0.09, 7.894], [4.129, 0.947, 8.512], [5.131, 2.089, 9.058], [8.291, -1.596, 9.773], [7.018, -2.408, 10.333], [6.272, -1.684, 11.566], [5.709, 5.71, 5.515], [-0.989, 14.341, 6.08], [5.414, 4.669, 6.716], [3.973, 4.933, 7.393], [6.534, 4.847, 7.871], [3.218, 5.811, 8.525], [4.183, 6.966, 9.097], [7.352, 3.227, 9.801], [6.061, 2.431, 10.322], [5.181, 3.172, 11.46], [4.777, 10.485, 5.513], [-1.914, 19.108, 6.08], [4.486, 9.437, 6.711], [3.036, 9.672, 7.376], [5.598, 9.625, 7.867], [2.316, 10.507, 8.556], [3.354, 11.561, 9.201], [6.509, 7.937, 9.705], [5.204, 7.23, 10.324], [4.561, 7.995, 11.567], [10.296, 4.111, 5.514], [3.631, 12.744, 6.098], [10.037, 3.077, 6.727], [8.605, 3.31, 7.44], [11.173, 3.301, 7.857], [7.818, 4.167, 8.561], [8.772, 5.31, 9.188], [12.011, 1.667, 9.774], [10.854, 0.731, 10.373], [11.592, -0.571, 11.009], [9.395, 8.889, 5.492], [2.695, 17.507, 6.084], [9.079, 7.846, 6.686], [7.607, 8.069, 7.294], [10.172, 8.04, 7.857], [6.908, 8.911, 8.481], [7.925, 10.023, 9.036], [11.091, 6.403, 9.735], [9.924, 5.474, 10.3], [9.385, 8.913, 10.909], [5.663, 5.791, 10.871], [6.285, -0.718, 11.599], [12.538, -0.433, 11.236], [1.68, 0.97, 11.389], [10.111, 8.878, 11.543], [3.229, 2.718, 11.25], [7.524, -3.814, 10.842], [0.825, 4.696, 11.499], [4.633, 8.97, 11.554], [5.257, 4.137, 11.524], [10.53, 4.062, 10.661], [10.059, 1.46, 11.526], [9.331, 6.052, 11.636], [6.554, 1.063, 10.983]], "held_atoms": [0, 1, 2, 3, 4, 5, 6, 7, 8, 9, 10, 11, 12, 13, 14, 15, 16, 17, 18, 19, 20, 21, 22, 23, 24, 25, 26, 27, 28, 29, 30, 31, 32, 33, 34, 35, 36, 37, 38, 39, 40, 41, 42, 43, 44, 45, 46, 47, 48, 49, 50, 51, 52, 53, 54, 55], "kicked_atoms": [124, 136, 138], "direction_of_the_kick": [0, 0, 1], "moves_of_over_0.2_Å_by_the_end_of_the_trial_at_17.77_eV": {"Si 58": [0.25, 0.03, -0.05], "O 59": [0.36, -0.05, 0.11], "O 60": [0.3, 0.23, -0.19], "Si 61": [0.02, -0.41, -0.01], "O 62": [-0.44, -0.51, 0.55], "O 63": [-0.11, 0.43, 0.12], "Si 64": [0.17, 0.11, 0.1], "O 66": [-0.49, -0.02, 0.29], "Si 68": [-0.24, -0.22, 0.23], "O 69": [-0.16, -0.37, 0.4], "O 70": [0.05, -0.25, -0.09], "Si 71": [-0.57, -0.6, 0.16], "O 72": [-0.86, -1.24, 0.94], "O 73": [-0.37, -0.65, -0.46], "Si 74": [-0.19, -0.23, 0.15], "O 75": [-0.06, 0.0, 0.42], "O 79": [0.23, 0.1, 0.29], "O 80": [0.31, -0.08, -0.17], "Si 81": [0.11, 0.23, 0.07], "O 82": [0.18, 0.2, 0.06], "O 83": [-1.0, -0.72, -0.8], "Si 84": [-0.48, -0.55, -0.01], "O 85": [-0.39, 0.03, -0.63], "O 87": [0.2, 0.19, 0.0], "Si 88": [0.4, 0.19, 0.11], "O 89": [0.28, -0.15, 0.02], "O 90": [0.34, 0.52, 0.08], "Si 91": [-0.03, -0.4, -0.07], "O 92": [-0.23, -0.62, 0.42], "O 93": [0.25, 0.61, -0.08], "Si 94": [0.3, 0.41, -0.07], "O 95": [0.15, 0.41, -0.13], "O 99": [0.12, -0.39, 0.27], "O 100": [0.23, 0.08, -0.18], "Si 101": [-0.28, -0.52, 0.03], "O 102": [-0.46, -0.78, 0.53], "O 103": [-0.46, 0.07, -0.26], "Si 104": [-0.21, 0.0, 0.04], "O 105": [-0.46, 0.13, -0.23], "O 106": [0.18, -0.01, -0.19], "Si 108": [0.16, 0.12, -0.06], "O 109": [0.39, 0.62, 0.02], "O 110": [0.23, -0.18, -0.11], "Si 111": [0.45, 0.64, 0.02], "O 112": [0.69, 0.57, -0.31], "O 113": [-0.2, -0.77, -0.52], "Si 114": [-0.17, -0.39, -0.11], "O 115": [-0.21, -0.08, 0.34], "O 119": [0.21, -0.02, 0.1], "O 120": [0.26, -0.01, -0.09], "O 122": [0.27, -0.26, 0.15], "O 123": [0.07, 3.02, 6.73], "Si 124": [0.48, 2.79, 5.63], "O 125": [0.29, 0.28, 0.33], "F 126": [0.29, 0.43, 0.3], "H 127": [-0.72, -0.71, 0.23], "H 128": [-0.2, -0.08, 0.22], "H 129": [0.04, -0.06, 0.23], "H 130": [0.08, -0.4, -0.72], "H 131": [-0.06, 0.12, 0.26], "F 132": [-0.01, -0.14, 0.2], "F 133": [0.15, 0.12, 0.08], "H 134": [-0.21, 0.05, 0.0], "H 135": [0.34, 0.29, 0.2], "F 136": [-0.32, 2.89, 6.2], "F 137": [0.24, 0.17, -0.44], "F 138": [0.93, 2.34, 2.67], "F 139": [0.45, 0.37, -0.16]}}, "run_times": ["r²SCAN relaxation in VASP (140 atoms): 831 s on 32 vCPUs (AMD EPYC).", "single point in VASP (r²SCAN), 8 runs (136 to 140 atoms): 93 to 2,275 s each on 32 vCPUs (AMD EPYC).", "single points of a free atom or molecule in VASP, in several spin states (r²SCAN), 4 runs (3 to 4 atoms): 32 to 102 s each on 16 vCPUs (AMD EPYC, Intel Xeon).", "a leg of a r²SCAN trajectory in VASP, 8 runs (140 atoms): 1,254 to 4,572 s each on 32 vCPUs (AMD EPYC, Intel Xeon).", "single points in VASP (r²SCAN, r²SCAN+rVV10, PBEsol, RPBE), 2 runs (137 to 140 atoms): 136 to 708 s each on 32 vCPUs (AMD EPYC).", "single points of a free atom or molecule in VASP, in several spin states (r²SCAN, r²SCAN+rVV10, PBEsol, RPBE) (3 atoms): 57 s on 16 vCPUs (Intel Xeon).", "r²SCAN single point in VASP, with Bader's charges by critic2 (140 atoms): 148 s on 32 vCPUs (AMD EPYC).", "single points in VASP (r²SCAN, HSE06), 2 runs (137 to 140 atoms): 652 to 1,354 s each on 32 vCPUs (AMD EPYC, Intel Xeon).", "single points of a free atom or molecule in VASP, in several spin states (r²SCAN, HSE06) (3 atoms): 62 s on 16 vCPUs (Intel Xeon)."]}